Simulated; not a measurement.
{"material": "amorphous B₄₅C₃₇H₁₈ at 2.397 g/cm³", "nominal_atomic_percent": {"B": 45.0, "C": 37.0, "H": 18.0}, "how_its_cells_were_made": "Learned potentials (NEPs) cooled 6 melts of about 111 atoms (starting temperature 3600 to 3900 K) at 130 to 530 K/ps, at the stated density. Of several coolings of each, the amorphous one of lowest energy was annealed by the learned potential PET-MAD. The amorphous ones were 6 from NEP89. VASP, in r²SCAN+rVV10 without spin, then relaxed each glass's atoms at 0 K. Springs hindered gas molecules from forming while it was hot, and where there is Si they also hinder any O from bonding to C or H. The density is an input. So fast a quench leaves far more dangling bonds than a real film has, and the composition may really crystallise or unmix.", "cell": "Number 5 of 6. One cell's values scatter about the glass's.", "atoms_in_the_cell": {"B": 50, "C": 42, "H": 20}, "structure": {"method": "A learned potential's quench, last relaxed in r²SCAN+rVV10 by our DFT code.", "cubic_cell_side_angstrom": 9.036, "positions_angstrom": {"B": [[8.41, 7.8, 7.3], [4.12, 8.34, 8.93], [0.91, 1.64, 4.69], [1.63, 2.43, 3.27], [6.34, 6.01, 4.51], [5.9, 3.04, 4.41], [3.78, 3.92, 6.25], [8.82, 5.57, 1.45], [7.46, 3.32, 7.49], [0.6, 6.28, 0.05], [4.21, 5.77, 2.04], [4.95, 0.24, 7.73], [5.79, 8.61, 0.08], [3.77, 1.33, 2.35], [2.02, 3.08, 4.78], [4.12, 2.56, 1.02], [3.35, 7.38, 2.36], [1.91, 4.13, 3.3], [0.67, 0.84, 6.24], [3.63, 4.61, 3.34], [5.09, 2.3, 2.98], [6.22, 1.25, 8.53], [7.18, 6.04, 8.34], [7.93, 6.69, 2.86], [7.69, 6.09, 5.52], [8.59, 2.28, 5.6], [0.22, 1.72, 2.8], [3.73, 6.31, 3.65], [7.7, 8.54, 4.78], [3.7, 5.17, 0.38], [2.43, 5.35, 4.53], [7.26, 0.29, 2.39], [1.73, 8.1, 7.81], [8.53, 4.94, 7.33], [8.74, 4.56, 4.74], [7.05, 4.35, 4.9], [5.83, 3.8, 8.44], [4.57, 1.93, 8.08], [7.63, 3.42, 3.61], [5.02, 7.24, 5.86], [4.86, 8.32, 1.53], [0.55, 6.22, 2.85], [3.1, 1.25, 7.27], [4.95, 0.79, 5.32], [2.27, 7.36, 3.95], [3.29, 3.03, 8.08], [5.81, 5.79, 1.37], [7.46, 4.35, 8.81], [2.54, 4.71, 1.66], [2.31, 0.45, 5.4]], "C": [[0.9, 5.2, 3.98], [3.27, 3.71, 0.52], [6.38, 8.34, 1.59], [5.62, 2.48, 0.4], [7.76, 6.4, 6.96], [5.35, 8.7, 6.29], [4.42, 3.44, 4.09], [8.52, 0.84, 1.68], [7.62, 7.02, 4.35], [8.91, 7.87, 8.83], [3.48, 2.81, 5.14], [4.83, 3.41, 7.28], [6.08, 5.2, 9.03], [8.04, 6.75, 0.42], [2.83, 5.08, 6.03], [1.67, 7.18, 6.54], [1.04, 1.1, 8.9], [8.18, 3.8, 6.07], [8.36, 8.9, 6.19], [0.95, 7.81, 3.09], [5.89, 1.45, 4.29], [3.55, 1.39, 5.64], [8.0, 1.22, 6.56], [5.06, 6.76, 4.36], [7.37, 1.79, 7.64], [0.94, 5.25, 7.91], [2.23, 7.34, 1.26], [2.19, 5.84, 7.11], [0.35, 9.04, 0.73], [7.2, 0.77, 3.89], [2.44, 7.92, 5.44], [8.29, 1.87, 4.03], [7.23, 3.53, 2.12], [3.97, 8.87, 2.65], [6.1, 2.79, 1.83], [2.79, 7.54, 8.89], [7.07, 6.98, 1.63], [1.44, 5.94, 1.44], [3.27, 6.19, 8.29], [1.35, 8.43, 1.74], [8.22, 4.09, 1.15], [1.66, 0.62, 7.56]], "H": [[1.42, 3.59, 5.67], [0.3, 1.87, 8.69], [6.44, 8.54, 6.32], [0.71, 6.95, 6.11], [3.5, 7.79, 5.72], [5.03, 6.35, 6.63], [5.43, 7.61, 3.79], [5.29, 2.67, 6.6], [1.96, 0.25, 1.99], [0.05, 3.42, 1.07], [3.36, 1.43, 1.14], [0.36, 8.46, 3.72], [1.31, 4.35, 8.41], [4.52, 8.85, 3.58], [5.98, 7.56, 8.56], [4.19, 6.36, 7.75], [1.78, 1.6, 0.48], [8.01, 1.59, 1.05], [2.35, 3.04, 7.33], [2.69, 1.83, 2.94]]}}, "density": {"method": "It's an input.", "g_per_cm3": 2.4}, "pressure": {"method": "The static pressure at that density, in r²SCAN+rVV10 by our DFT code.", "known_error": "It was within 1.5 GPa of VASP's in 19 films. It depends on the quench, and isn't a prediction of a deposited film's stress.", "gpa": 6.3}, "thermal_conductivity": {"method": "Calculated by the harmonic theory of Allen and Feldman, in r²SCAN+rVV10 without spin, by our plane-wave PAW DFT code. That relaxed the cell's atoms again at its volume, to 0.003 eV/Å, and found its force constants by perturbation theory, at 500 eV and the k-point (¼, ¼, ¼). They were interpolated to 4×4×4 wavevectors, with the long-ranged forces of the Born charges. A mode's diffusivity sums its couplings to the others by the heat flux, and we gave that sum's delta function a Gaussian's standard deviation of 2.3 meV, which is four spacings of the lower half of the modes. The modes have Bose–Einstein statistics, and the structure is frozen at every temperature. Anharmonicity, the long free paths of sound waves, any electrons' heat and a film's interfaces are left out.", "known_error": "It failed its check, and can read far too low. For 17 films of silicon nitride, silicon and carbon at room temperature, it gave a median 0.7 of the measured value, and 0.4 to 1.0 for eight in ten. It told them apart no better than one constant does. Hydrogenated silicon came out at a third of the measured value, and a bulk diamond-like carbon at under a tenth. Three carbon films read 0.8 to 1.5 at room temperature, and 0.4 to 0.9 at 100 K.", "cautions": ["Some of these results are doubtful; see the notes after them."], "at_300_k_w_per_m_k": 1.67, "along_x_y_and_z_at_300_k_w_per_m_k": [1.5, 1.62, 1.87], "by_temperature_w_per_m_k": {"100 K": 0.472, "150 K": 0.84, "200 K": 1.17, "250 K": 1.45, "300 K": 1.67, "400 K": 1.97, "500 K": 2.16, "600 K": 2.28}, "notes_on_the_results": {"cautions": ["In this cell, halving or doubling the Gaussian changes the value at 300 K by 10%.", "In this cell, halving or doubling the Gaussian changes the value at 100 K by 30%."]}}, "dielectric_response": {"method": "Perturbation theory in r²SCAN+rVV10 by our DFT code, on a shifted 2×2×2 mesh, with the ions' part from the harmonic modes at Γ. One soft mode can dominate that part in a cell.", "known_error": "These weren't checked against measurements, and defect levels in a quenched cell's gap can inflate them. In 16 cells the electronic constant was a median 7% above that of a method in VASP, and the static one 11%.", "electronic_dielectric_constant": 13.7, "static_dielectric_constant": 22.1, "mean_born_charges_e": {"B": 0.94, "C": -1.06, "H": -0.13}}, "run_times": ["r²SCAN+rVV10 relaxation, perturbation theory with a field and Allen–Feldman sums in our DFT code (112 atoms): 458 s on 16 vCPUs (AMD EPYC)."]}